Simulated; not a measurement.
{"material": "amorphous Fe₅₆Nb₁₆Si₁₆Ta₁₂", "nominal_atomic_percent": {"Fe": 56.0, "Nb": 16.0, "Si": 16.0, "Ta": 12.0}, "how_its_cells_were_made": "The learned potential PET-OMat-S 1.0 cooled 4 melts of about 100 atoms (starting temperature 2100 to 2300 K) at 23 to 25 K/ps, with its pressure corrected to DFT's, to 45% of their starting temperature, and then to 300 K in a few ps. VASP, in r²SCAN at one k-point, with collinear spin from a ferromagnetic start, then relaxed each glass's atoms and volume at 0 K. So fast a quench leaves more disorder than a real glass has, and the composition may really crystallise or unmix.", "cell": "Number 3 of 4. One cell's values scatter about the glass's.", "atoms_in_the_cell": {"Fe": 56, "Nb": 16, "Si": 16, "Ta": 12}, "structure": {"method": "A learned potential's quench, relaxed in r²SCAN by VASP.", "cubic_cell_side_angstrom": 11.088, "positions_angstrom": {"Fe": [[11.04, 6.17, 7.18], [7.22, 7.9, 5.41], [10.76, 2.01, 7.7], [0.36, 4.17, 8.87], [9.38, 3.06, 9.53], [1.1, 3.71, 6.5], [5.49, 3.56, 3.93], [3.36, 4.77, 10.07], [3.24, 8.14, 4.55], [6.85, 0.01, 9.44], [9.51, 4.11, 7.03], [2.5, 5.33, 7.87], [0.08, 10.27, 10.22], [1.58, 8.03, 7.49], [7.43, 6.98, 9.61], [4.51, 1.96, 1.98], [5.23, 3.47, 10.73], [11.08, 9.8, 2.83], [7.58, 2.33, 4.78], [0.13, 1.15, 2.48], [3.91, 3.56, 6.61], [4.06, 7.19, 2.15], [2.2, 10.29, 3.99], [2.03, 8.58, 2.37], [9.45, 6.85, 5.28], [9.61, 11.02, 6.68], [1.37, 4.16, 11.08], [2.22, 6.0, 5.71], [10.58, 6.01, 0.18], [9.05, 5.23, 2.16], [7.95, 7.26, 3.2], [1.04, 6.39, 9.42], [6.95, 9.75, 3.52], [1.79, 2.71, 1.95], [5.38, 2.48, 8.38], [7.35, 4.07, 8.67], [0.84, 8.05, 4.97], [8.58, 7.19, 0.69], [6.39, 3.86, 6.35], [0.7, 4.74, 2.26], [0.24, 0.1, 5.04], [5.22, 6.39, 11.07], [2.43, 0.12, 9.78], [9.96, 10.88, 0.93], [9.48, 5.54, 9.16], [3.51, 7.15, 9.33], [3.61, 0.76, 7.54], [8.4, 9.31, 10.66], [9.93, 2.33, 5.4], [6.25, 5.75, 2.31], [9.71, 3.15, 3.07], [9.02, 1.92, 0.78], [1.79, 8.72, 9.92], [5.9, 7.69, 7.8], [6.42, 8.28, 1.29], [2.06, 1.52, 5.9]], "Nb": [[10.13, 8.11, 9.28], [8.87, 0.62, 3.27], [11.05, 5.1, 4.66], [0.78, 10.69, 7.9], [2.1, 11.03, 1.2], [2.1, 6.61, 0.66], [7.87, 1.84, 7.34], [4.46, 10.24, 2.68], [4.87, 1.46, 5.31], [7.75, 9.38, 7.71], [9.29, 9.29, 4.6], [7.08, 2.99, 1.99], [7.74, 4.74, 11.05], [3.9, 4.51, 1.74], [9.21, 0.42, 9.44], [2.4, 2.58, 8.59]], "Si": [[3.79, 7.32, 6.9], [2.57, 9.96, 6.21], [7.39, 11.0, 5.51], [6.27, 0.94, 3.25], [10.26, 3.77, 0.72], [0.12, 8.55, 0.65], [0.75, 2.62, 4.14], [2.84, 1.31, 3.48], [2.15, 6.28, 3.37], [5.6, 7.91, 3.6], [5.83, 0.19, 7.48], [7.19, 2.16, 10.27], [10.33, 8.6, 6.82], [8.72, 9.21, 2.03], [3.02, 2.42, 0.05], [6.14, 8.93, 10.0]], "Ta": [[7.95, 4.81, 4.42], [4.76, 0.65, 10.48], [10.66, 7.19, 2.71], [5.22, 5.33, 8.36], [2.93, 3.85, 4.29], [5.2, 5.94, 5.22], [3.95, 8.95, 0.28], [7.07, 11.07, 0.97], [7.83, 6.16, 7.13], [3.97, 9.52, 8.49], [5.17, 9.4, 5.75], [0.41, 1.71, 10.62]]}}, "density": {"method": "The volume that VASP's r²SCAN gave after the learned potential's quench.", "known_error": "Against 31 measured amorphous metals it was 3% high on average, and its root-mean-square error in a change was 9%.", "g_per_cm3": 8.81}}